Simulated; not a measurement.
{"formula": "ZnNi2O4", "space_group": "I4_1/a", "property": "lattice thermal conductivity", "of": {"temperature_K": 600}, "method": {"name": "the phonons' Boltzmann equation with three-phonon, four-phonon and isotope scattering but none by spins, and wave-like tunnelling between branches, on forces from r²SCAN+U", "program": "The DFT code, phono3py 4.13 and FourPhonon 1.3, with our own scripts for the force constants", "known_error": "In our test of r²SCAN near 300 K on 44 crystals that are bonded in three dimensions, it lay typically 13% above single crystals' measured values and 50% above polycrystals', and one in ten was off by a factor of 2. None of those was a metal or a magnet, or held hydrogen."}, "notes": ["The crystal is taken as perfectly ordered, and any mixing of its elements on one kind of site, as in a solid solution, would usually lower the conductivity, and greatly if their masses differ widely.", "The conductivity is a mean over directions, for the perfect lattice as it is at 0 K, whether or not that survives to this temperature.", "The force constants were fitted to the forces in 100 randomly displaced supercells, without the long-range forces of Born charges, for which the crystal's gap in r²SCAN+U is too narrow.", "The forces are those of the ferromagnetic state that was calculated, at 0 K. Heat that the spins carry is left out, and so is their scattering of phonons. That scattering would lower the lattice's part, above all where the spins are disordered. In our test at 300 K, MnF₂, MnO and MnTe, and NiO and Fe₂O₃ with a U, came out at 0.7 to 1.4 times their measured conductivities, but Cr₂O₃ at 3.4 times.", "The strongest bonds set the cubic forces' share, which says little of a loosely held atom.", "The carriers' medians are weighted by the heat that each mode carries, and that of the free path needn't be the product of the other two. These medians follow whichever modes still carry the heat, so more scattering can raise them.", "Branches are counted from the lowest at each wavevector.", "The phonons' mesh has 490 wavevectors, and a listed mode's share of the heat is that of all its equivalent wavevectors together. The modes nearest Γ also stand for the longer waves that the mesh misses, so their shares, and those of the lowest frequencies, depend on the mesh.", "Tunnelling between branches is in the conductivity, and is left out of the shares of the heat and of the medians.", "The grains' walls are taken to scatter every phonon. The values by axis within one grain have the bulk crystal's tunnelling.", "The heat capacity and the diffusivity too are the vibrations' alone.", "Wavevectors q are in the reciprocal axes of the conventional cell.", "The remaining notes are on the crystal's structure and ground state.", "In our tests on oxides, the gap in r²SCAN with a U missed measured ones by 0.5 eV on average, and was about as often too wide as too narrow.", "r²SCAN+U can choose the wrong magnetic order, or give one to a crystal that really has none."], "values": {"conductivity_W_per_m_K": 9.7, "conductivity_by_axis_W_per_m_K": {"a": 9.4, "b": 9.4, "c": 10}, "isotopically_pure_conductivity_W_per_m_K": 9.8, "conductivity_in_100_nm_grains_W_per_m_K": 6.4, "conductivity_by_axis_within_one_100_nm_grain_W_per_m_K": {"a": 6.2, "b": 6.2, "c": 6.8}, "frequency_below_which_heat_is_carried_in_100_nm_grains_cm-1": {"50%": 97, "90%": 261}, "percent_of_heat_by_the_lowest_three_branches_in_100_nm_grains": 76, "lattice_thermal_diffusivity_mm2_per_s": 2.5, "isochoric_heat_capacity_MJ_per_m3_K": 3.89, "heat_carriers": {"median_free_path_nm": 42, "median_speed_km_per_s": 3.6, "median_lifetime_ps": 9.7, "percent_of_heat_capacity_that_carries_half_the_heat": 0.7}, "frequency_below_which_heat_is_carried_cm-1": {"50%": 79, "90%": 223}, "percent_of_heat_by_frequency_cm-1": {"0 to 50": 22, "50 to 100": 45, "100 to 150": 17, "150 to 200": 3, "200 to 250": 5, "250 to 300": 3, "over 300": 4}, "percent_of_heat_by_branch": {"1": 24, "2": 37, "3": 23, "4": 1, "5": 1, "6": 1, "7 to 42": 13}, "modes_that_carry_the_most_heat": [{"branch": 3, "at": "q = (1/7, 0, 0)", "equivalent_wavevectors": 4, "frequency_cm-1": 56, "speed_km_per_s": 6.8, "lifetime_ps": 25, "percent_of_heat": 5.7}, {"branch": 2, "at": "q = (1/7, 0, 0)", "equivalent_wavevectors": 4, "frequency_cm-1": 33, "speed_km_per_s": 4.0, "lifetime_ps": 66, "percent_of_heat": 5.2}, {"branch": 3, "at": "q = (1/7, 0, 1/5)", "equivalent_wavevectors": 8, "frequency_cm-1": 83, "speed_km_per_s": 6.8, "lifetime_ps": 12, "percent_of_heat": 4.8}, {"branch": 2, "at": "q = (1/7, 1/7, 1/5)", "equivalent_wavevectors": 8, "frequency_cm-1": 55, "speed_km_per_s": 3.8, "lifetime_ps": 31, "percent_of_heat": 3.5}, {"branch": 1, "at": "q = (1/7, 1/7, 0)", "equivalent_wavevectors": 4, "frequency_cm-1": 43, "speed_km_per_s": 3.7, "lifetime_ps": 50, "percent_of_heat": 2.9}, {"branch": 2, "at": "q = (1/7, 0, 1/5)", "equivalent_wavevectors": 8, "frequency_cm-1": 40, "speed_km_per_s": 3.5, "lifetime_ps": 25, "percent_of_heat": 2.6}, {"branch": 3, "at": "q = (1/7, 1/7, 1/5)", "equivalent_wavevectors": 8, "frequency_cm-1": 97, "speed_km_per_s": 6.3, "lifetime_ps": 7.6, "percent_of_heat": 2.3}, {"branch": 1, "at": "q = (0, 0, 1/5)", "equivalent_wavevectors": 2, "frequency_cm-1": 33, "speed_km_per_s": 3.9, "lifetime_ps": 56, "percent_of_heat": 2.2}], "heat_capacity_weighted_anharmonic_linewidth_percent_of_frequency": 2.4, "cubic_forces_at_classical_thermal_displacements_percent_of_harmonic": 22, "four_phonon_percent_of_heat_carrying_phonons_scattering": 6, "tunnelling_percent_of_conductivity": 6}, "structure": {"origin_choice": 2, "cell": {"a": 5.861, "c": 8.013}, "sites": [["Zn", "4a", 0, 0.25, 0.125], ["Ni", "8d", 0, 0, 0.5], ["O", "16f", 0.0225, 0.0224, 0.7356]], "relaxed_in": "r²SCAN+U (U = 2.4 eV on Ni)", "starting_structure": "a calculated one from the Materials Project"}, "ground_state": {"method": "r²SCAN+U", "program": "dft", "energy_above_hull_meV_per_atom": 0, "magnetic_order": "ferromagnetic"}, "notes_on_the_results": {"notes": ["The conductivity would be 6% higher without four-phonon scattering, and unchanged in the relaxation-time approximation.", "Our own correction for the longest sound waves, which phono3py's mesh samples poorly, gives 15% of the conductivity.", "Tunnelling isn't calculated again for the mean values without four-phonon scattering, with one isotope of each element and in grains, but is held at 0.58 W/(m K).", "By the fitted force constants, the lowest optical mode at Γ is 167 cm⁻¹, moving the atoms mostly perpendicular to c, with 89% of its kinetic energy on Zn and 11% on O; and the lowest mode of the waves that double the cell, at q = (1/2, 0, 1/2), is 92 cm⁻¹, with 51% of its kinetic energy on Ni, 27% on O and 21% on Zn.", "A separate calculation of its harmonic spectrum, by frozen waves, found no imaginary mode at its own wavevectors."]}, "run_times": {"this_property": ["Drawing of randomly displaced supercells: 2 s on 4 vCPUs (AMD EPYC).", "r²SCAN+U single point, 104 runs (spin-polarised): from 48 s (42 atoms, 45 k-points) to 5.1 min (70 atoms, 72 k-points) on 16 vCPUs (AMD EPYC), summing to 3.4 h.", "phono3py and FourPhonon, phonon Boltzmann transport with three-phonon scattering and randomly sampled four-phonon processes, after a fit of force constants to given forces (14 atoms, 490 three-phonon q-points): 3.6 min on 16 vCPUs (Intel Xeon).", "Together these used 55 vCPU-hours."]}}